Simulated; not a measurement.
{"property": "core-level binding energies and their shifts (XPS)", "surface": "amorphous InGaZnO₄ with 6.9 OH per nm²", "species": "What this step leaves on the surface.", "step": "Co-reactant's ligand exchange, on amorphous InGaZnO₄ with 6.9 OH per nm²: first Si₂Cl₆ binds at O–H and loses Cl as HCl; and in this step H₂O replaces the grafted group's Cl with OH, releasing HCl", "equation": "O–Si(SiCl₃)Cl₂* + H₂O → O–Si(SiCl₃)Cl(OH)* + HCl", "notation": "A star marks what is bound to the surface. The atoms before a grafted atom count the surface's hydrogens that its ligands have taken, and it may be bonded to more. SiCl₃ is trichlorosilyl.", "molecules": ["Si₂Cl₆, hexachlorodisilane (HCDS)", "H₂O, water", "HCl, hydrogen chloride"], "structure_from": "r²SCAN+rVV10 in our DFT code relaxed it, after a search with a learned potential. In that functional the step's energy is -0.34 eV, where a negative one is downhill. That doesn't show that the step occurs, and the product may have lower forms.", "series": ["Core levels after a step on several surfaces: first Si₂Cl₆ binds at X–H and loses Cl as HCl; and in this step H₂O replaces the grafted group's Cl with OH, releasing HCl, changing the surface", "Core levels after a step on amorphous InGaZnO₄ with 6.9 OH per nm²: first a precursor of Si binds at O–H and loses Cl as HCl; and in this step H₂O replaces the grafted group's Cl with OH, releasing HCl, changing the rest of the precursor"], "slab": "The slab was cut from a glass that the learned potential PET-MAD-S 1.6 quenched from the melt, and that r²SCAN+rVV10 relaxed to zero stress. Its lower part is held, and carries three split water molecules. That potential placed the water, and annealed the slab, and r²SCAN+rVV10 then chose among several forms. Here its cell has 56 O, 12 Zn, 12 In, 12 Ga, 14 H, 2 Si and 4 Cl in all, on 1.16 nm², which makes 0.86 of the added species per nm². This is one patch of 1.2 nm² of one glass, whose sites differ from each other and from other patches'. The clean face is metastable, as a rearranged form of a slab of 105 atoms lies about 0.4 eV lower in r²SCAN+rVV10.", "definition": "A binding energy is the energy that takes one electron out of that atom's core shell, with the other electrons relaxed and the nuclei held, as in the main line of an X-ray photoelectron spectrum (XPS). It counts from the clean face's vacuum level, with the substrate's own lines held where they are on the clean face, as spectra are aligned in practice. A measured spectrum counts from the sample's Fermi level, and so lies several eV lower, so it's the distances between the lines here, the substrate's included, that compare with one. A shift is this line less the other, so that a positive one is a higher binding energy. Its initial-state part is the change in the depth of the shell's Kohn–Sham level without a hole, and its final-state part is the rest, which is negative where the hole is better screened. Satellites, multiplets and vibrations are left out.", "method": "Plane-wave PAW DFT in VASP 6.6.1, in r²SCAN, HSE06 and PBEsol, all on that one structure, with a cutoff of 450 eV, real-space projectors, Gaussian smearing of 0.05 eV, the Γ point, and the Coulomb kernel cut off across the vacuum. The PAW files are O, Zn, In_d, Ga_d, H, Si_GW and Cl_GW. Each energy is the difference of two self-consistent total energies, with and without the hole (ΔSCF). The hole is spherical and has no spin, and the rest of the core is frozen. The runs have no spin. The electron leaves the slab. Our own classical correction turns the thin slab, with a hole in every cell, into a thick solid with one hole. It treats the hole as a charge in a layered dielectric (after Komsa and Pasquarello, Phys. Rev. Lett. 110, 095505, 2013), whose permittivity is the slab's own answer to a field in r²SCAN. With a hole the bands' fillings are held, with few or no empty bands, so VASP's warnings of too few bands and of their order are expected. The energy is minimised until a step gains under 3 meV, or for at most 16 steps (twice, if those still gain over 30), in PBEsol from the ground state's orbitals, and then in each other functional from the last one's. That aims at the state which grows out of the ground state, though where the hole pulls an empty level down, electrons can drift into it. Charges are Bader's, from critic2, and count the hole's own. They're only a rough guide to a shift, since a hole makes its atom's basin swell, and the border between two atoms of one element moves easily. So a species' gain of Bader electrons overstates what the hole draws from the slab, most of all where its atom is bonded to the surface. A bond here is a distance within about 0.4 Å of the sum of two covalent radii. For H that is 0.3 Å, so a line's fragment may be named without an H that bridges to the surface.", "scale": "The calculation gives only differences, so each functional is made to match one measured line of each element, which no shift depends on: Si 2p3/2 at 107.1 eV in SiH4 gas (our estimate from the 107.3 eV that Ozaki et al., 2016 give for Si 2p, which we take for the doublet's centre); Cl 2p3/2 at 207.39 eV in HCl gas (as given by Beach, 1985); O 1s at 539.9 eV in H2O gas (as given by Ozaki et al., 2016); Ga 2p3/2 at 1116.4 eV from the Fermi level in gallium (as given by the X-Ray Data Booklet), with HSE06 made to match r²SCAN on GaMe3 gas instead; In 3d5/2 at 443.9 eV from the Fermi level in indium (as given by the X-Ray Data Booklet), with HSE06 made to match r²SCAN on InMe3 gas instead; Zn 2p3/2 at 1021.8 eV from the Fermi level in zinc (as given by the X-Ray Data Booklet), with HSE06 made to match r²SCAN on ZnMe2 gas instead. ", "known_errors": "Our lab check was on OH, water and small molecules on oxides, half of them on TiO₂. r²SCAN missed 14 measured shifts between two lines of one element in one sample by 0.30 eV on average, or 11% of their mean size (HSE06 by 0.31 eV and PBEsol by 0.29 eV), and by 1.1 at most, and had the right sign in 14 of the 14 of 0.2 eV or more. It missed 4 distances between lines of unlike elements by 0.34 eV on average, or 0.16% (HSE06 by 0.26 eV and PBEsol by 0.53 eV), and by 0.5 at most. That met our own marks. It had no case like this one, with such a species on this sort of substrate, so these values' errors may be larger. The scale of Ga, In and Zn is set in a metallic crystal, and carries over to other materials less well. On such scales r²SCAN's binding energies of gases were off from measurements by -0.1 to +0.1 eV for Sn, -1.2 to -0.3 eV for Ti, -1.1 to -0.3 eV for Cr, +0.3 to +0.4 eV for Fe and +0.2 to +0.9 eV for Co (at most 0.3%), and no other element was tested. A distance between such a line and another element's has that error too, and shifts between like compounds should be surer. On the molecules by which we chose the PAW files, r²SCAN's shifts differed on average from those of all-electron PySCF, whose whole core relaxes, by 0.18 eV for Si (7%; 6 molecules; 0.11 eV in the final-state part alone), 0.09 eV for Cl (3%; 7 molecules; 0.03 eV in the final-state part alone), 0.03 eV for O (2%; 8 molecules; 0.05 eV in the final-state part alone), 0.04 eV for Ga (2%; 4 molecules; 0.29 eV in the final-state part alone), 0.04 eV for In (2%; 3 molecules; 0.08 eV in the final-state part alone) and 0.14 eV for Zn (6%; 3 molecules; 0.29 eV in the final-state part alone). In tests on a few insulators and semiconductors, a line moved by 0.03 eV on average and 0.16 at most with the holes twice as far apart, at the same coverage (21 holes, in PBEsol); by 0.03 eV on average and 0.10 at most with a thicker slab (9 holes, in PBEsol); by 0.01 eV on average and 0.08 at most with a finer k-mesh (15 holes, in PBEsol); by 0.03 eV on average and 0.13 at most with a cutoff of 600 eV and exact projectors (9 holes, in r²SCAN). Between our thin slabs of one compound, the distance of the substrate's own lines from each other varies by up to about 0.4 eV (0.7 in SrTiO₃). No shift of a surface species from a free molecule was checked against measurements, and such a one also has the error of the face's vacuum level. The lines are for this coverage, and include the field of the species in the other cells. In three PBEsol tests outside metals, a quarter of the coverage moved a line by 0.14 to 0.37 eV, or 14 to 27% of the species' change to the vacuum level. A line also depends on its structure: bonds 0.02 Å shorter moved one molecule's Hf 4f by 0.22 eV.", "substrate": {"about": "Its own lines are of a hole on one atom near the clean slab's middle, which is only 5 Å under its outermost atoms, moved by their initial-state shifts to the mean of that element's atoms there.", "binding_energy_eV": {"In 3d5/2": {"r²SCAN": 448.97, "HSE06": 449.05, "PBEsol": 448.82}, "Ga 2p3/2": {"r²SCAN": 1121.72, "HSE06": 1121.84, "PBEsol": 1121.49}, "Zn 2p3/2": {"r²SCAN": 1025.85, "HSE06": 1025.97, "PBEsol": 1025.75}, "O 1s": {"r²SCAN": 534.55, "HSE06": 534.54, "PBEsol": 534.64}}, "standard_deviation_of_those_atoms'_levels_in_r²SCAN_eV": {"In": 0.35, "Ga": 0.36, "Zn": 0.21, "O": 0.43}, "electronic_permittivity_in_the_slab's_middle_in_r²SCAN": 4.0, "change_of_the_vacuum_level_from_the_clean_face's_in_r²SCAN_eV": 0.47}, "lines": [{"line": "Si 2p3/2", "atom": "Si1", "which_is": "Si in Cl4HOSi2, bonded to O, Cl and Si, and to O of the surface", "atoms_like_it_with_itself": 1, "bond_lengths_ang": {"O": [1.6], "Cl": [2.11], "Si": [2.33], "surface O": [1.6]}, "height_over_the_clean_face's_outermost_heavy_atom_ang": 0.8, "binding_energy_eV": {"r²SCAN": 106.76, "HSE06": 106.91, "PBEsol": 106.57}, "shifts": [{"from": "free Si2Cl6's Si bonded to 3 Cl and Si", "eV": {"r²SCAN": -2.42, "HSE06": -2.39, "PBEsol": -2.48}, "initial-state_part_in_r²SCAN_eV": -1.8, "final-state_part_in_r²SCAN_eV": -0.62}], "in_r²SCAN": {"bader_charge_without_and_with_the_hole_e": [2.57, 1.92], "species'_gain_of_bader_electrons_with_the_hole": 0.28, "correction_for_the_hole's_images_already_included_eV": 3.07}}, {"line": "Cl 2p3/2", "atom": "Cl2", "which_is": "Cl in Cl4HOSi2, bonded to Si", "atoms_like_it_with_itself": 4, "bond_lengths_ang": {"Si": [2.04]}, "height_over_the_clean_face's_outermost_heavy_atom_ang": 4.0, "binding_energy_eV": {"r²SCAN": 205.15, "HSE06": 205.19, "PBEsol": 205.03}, "shifts": [{"from": "free Si2Cl6's Cl bonded to Si", "eV": {"r²SCAN": -1.31, "HSE06": -1.27, "PBEsol": -1.39}, "initial-state_part_in_r²SCAN_eV": -0.58, "final-state_part_in_r²SCAN_eV": -0.73}], "in_r²SCAN": {"bader_charge_without_and_with_the_hole_e": [-0.73, 0.03], "species'_gain_of_bader_electrons_with_the_hole": 0.09, "range_of_the_like_atoms'_initial-state_shifts_from_this_one_eV": [-0.18, 0.1], "correction_for_the_hole's_images_already_included_eV": 3.41}}, {"line": "O 1s", "atom": "O3", "which_is": "O in Cl4HOSi2, bonded to H and Si", "atoms_like_it_with_itself": 1, "bond_lengths_ang": {"H": [1.0], "Si": [1.6]}, "hydrogen_bonds": ["donated to O, 1.67 Å from the H"], "height_over_the_clean_face's_outermost_heavy_atom_ang": 1.4, "binding_energy_eV": {"r²SCAN": 536.79, "HSE06": 536.81, "PBEsol": 536.71}, "shifts": [{"from": "the substrate's own line", "eV": {"r²SCAN": 2.24, "HSE06": 2.28, "PBEsol": 2.07}, "initial-state_part_in_r²SCAN_eV": 0.44, "final-state_part_in_r²SCAN_eV": 1.8}, {"from": "free H2O's O bonded to 2 H", "eV": {"r²SCAN": -3.11, "HSE06": -3.09, "PBEsol": -3.19}, "initial-state_part_in_r²SCAN_eV": -0.4, "final-state_part_in_r²SCAN_eV": -2.71}], "in_r²SCAN": {"bader_charge_without_and_with_the_hole_e": [-1.5, -0.86], "species'_gain_of_bader_electrons_with_the_hole": 0.15, "correction_for_the_hole's_images_already_included_eV": 3.08}}, {"line": "Si 2p3/2", "atom": "Si4", "which_is": "Si in Cl4HOSi2, bonded to 3 Cl and Si", "atoms_like_it_with_itself": 1, "bond_lengths_ang": {"Cl": [2.04, 2.05, 2.06], "Si": [2.33]}, "height_over_the_clean_face's_outermost_heavy_atom_ang": 2.1, "binding_energy_eV": {"r²SCAN": 107.78, "HSE06": 107.94, "PBEsol": 107.58}, "shifts": [{"from": "free Si2Cl6's Si bonded to 3 Cl and Si", "eV": {"r²SCAN": -1.4, "HSE06": -1.36, "PBEsol": -1.47}, "initial-state_part_in_r²SCAN_eV": -0.63, "final-state_part_in_r²SCAN_eV": -0.77}], "in_r²SCAN": {"bader_charge_without_and_with_the_hole_e": [1.97, 1.34], "species'_gain_of_bader_electrons_with_the_hole": 0.11, "correction_for_the_hole's_images_already_included_eV": 3.23}}, {"line": "O 1s", "atom": "O5", "which_is": "surface O bonded to Ga, and to Si of the species", "atoms_like_it_with_itself": 1, "bond_lengths_ang": {"Ga": [1.8], "species Si": [1.6]}, "height_over_the_clean_face's_outermost_heavy_atom_ang": 0.5, "binding_energy_eV": {"r²SCAN": 536.14, "HSE06": 536.17, "PBEsol": 536.13}, "shifts": [{"from": "the substrate's own line", "eV": {"r²SCAN": 1.59, "HSE06": 1.63, "PBEsol": 1.49}, "initial-state_part_in_r²SCAN_eV": 0.51, "final-state_part_in_r²SCAN_eV": 1.08}], "in_r²SCAN": {"bader_charge_without_and_with_the_hole_e": [-1.47, -0.84], "correction_for_the_hole's_images_already_included_eV": 2.99}}], "agreement_of_the_functionals": {"shifts_whose_sign_they_agree_on": 6, "shifts_whose_sign_they_disagree_on": 0, "their_mean_span": "0.13 eV, or 7% of the shifts' mean size"}, "clean_face's_top_atoms'_binding_energies_in_r²SCAN_eV": ["O bonded to H, Ga and In, 2.7 Å deep: 535.99", "O bonded to H, Ga and In, 0.3 Å deep: 537.20", "O bonded to H and Ga, 0.0 Å deep: 536.09", "O bonded to H and Ga, 0.4 Å deep: 536.46", "O bonded to H and 2 Zn, 1.8 Å deep: 536.45", "O bonded to H, In and Zn, 0.5 Å deep: 535.83"], "structure": {"about": "In Å, with z along the outward normal. The atoms with lines are numbered, and the rest of the species and the slab's nearest atoms follow.", "cell_ang": [[10.829, 0.0, 0.0], [0.318, 10.751, 0.0], [0.0, 0.0, 26.0]], "atoms": ["Si1 0.00 0.00 0.00", "Cl2 -0.05 -1.69 3.23", "O3 -0.44 1.42 0.60", "Si4 -0.69 -1.80 1.30", "O5 1.56 -0.26 -0.25", "Cl -2.73 -2.03 1.30", "Cl 0.10 -3.49 0.44", "Cl -0.97 -0.21 -1.87", "H -0.37 2.20 -0.02", "O -0.18 3.29 -1.27", "Ga 2.62 0.20 -1.62", "H -0.32 4.21 -1.04", "H -2.34 -2.31 -1.44", "H -2.66 2.55 -1.72", "O 3.13 -1.19 -2.73", "Ga 0.99 3.06 -2.67", "O 2.30 1.81 -2.43", "H 5.41 -1.80 -0.26", "O 4.44 0.52 -1.33", "Ga -1.26 -2.94 -3.51", "O -2.40 -3.07 -2.03", "O -1.74 -1.61 -4.66", "O 5.79 -1.91 -1.14", "O 0.04 2.30 -4.06", "O -3.11 2.49 -2.57", "Zn -1.88 2.43 -4.12"]}, "run_times": ["the ground state of a slab in VASP, in PBEsol and then r²SCAN and then HSE06, with its answer to a field (112 atoms): 1,919 s on 16 vCPUs (AMD EPYC).", "a core hole of a slab in VASP, in PBEsol and then r²SCAN and then HSE06, 5 runs (112 atoms): 967 to 1,402 s each on 16 vCPUs (AMD EPYC, Intel Xeon)."]}